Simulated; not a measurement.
{"formula": "Ca2P2O7", "space_group": "P2_1/c", "property": "elastic stiffness", "method": {"name": "r²SCAN, from the stresses under strains of about 1% with the atoms relaxed, at 0 K", "program": "dft", "known_error": "In our tests of r²SCAN on semiconductors and insulators without moments, the bulk modulus was typically 6% from the measured one (167 crystals), and the shear modulus 4%, mostly too high (57)."}, "notes": ["The constants are the independent ones, in Voigt's notation, with x along a and y in the plane of a and b.", "The remaining notes are on the crystal's structure and ground state.", "A real form can lie above another if it is made at high pressure or temperature. DFT can also misrank two forms, as r²SCAN puts rutile above anatase, and hcp Co above bcc.", "The gap in r²SCAN is typically 20 to 30% too narrow, by our tests."], "caution": "The crystal's structure or ground state is in some doubt; see the notes after the results.", "values": {"bulk_modulus_GPa": null, "shear_modulus_GPa": null, "young_modulus_GPa": null, "poisson_ratio": null, "elastically_stable": false, "elastic_constants_GPa": {"C11": 120, "C12": 44.8, "C13": 32.1, "C22": 129, "C23": 59.1, "C33": 125, "C44": 43.8, "C55": 27.5, "C66": 0.1, "C15": 16.5, "C25": -4.4, "C35": 18.1, "C46": -10.2}, "density_g_per_cm3": 2.95}, "measured": ["Measured: density 2.947 g/cm³ (α, 295.65 K).", "Measured: density 2.95 g/cm³ (α, X-ray density, X-ray diffraction)."], "structure": {"cell": {"a": 5.332, "b": 8.487, "c": 13.751, "beta": 112.95}, "sites": [["Ca", "4e", 0.0204, 0.1859, 0.2643], ["Ca", "4e", 0.3514, 0.1123, 0.5904], ["P", "4e", 0.2996, 0.7353, 0.027], ["P", "4e", 0.4062, 0.5119, 0.6807], ["O", "4e", 0.0746, 0.6579, 0.0522], ["O", "4e", 0.2471, 0.7411, 0.911], ["O", "4e", 0.2503, 0.5994, 0.7358], ["O", "4e", 0.2874, 0.0313, 0.7571], ["O", "4e", 0.3104, 0.1567, 0.163], ["O", "4e", 0.3336, 0.5855, 0.5653], ["O", "4e", 0.432, 0.1456, 0.4153]], "relaxed_in": "r²SCAN", "starting_structure": "a calculated one from the Materials Project"}, "ground_state": {"method": "r²SCAN", "program": "dft", "energy_above_hull_meV_per_atom": 6, "magnetic_order": "none"}, "notes_on_the_results": {"notes": ["The crystal is mechanically unstable, and has no moduli: a strain in the proportions ε₄ = 0.2, ε₆ = 1 lowers its energy.", "The remaining notes are on the crystal's structure and ground state.", "The crystal lies 6 meV per atom above another structure of this formula, in space group P4_1."]}, "run_times": {"this_property": ["r²SCAN relaxation in a fixed cell for the elastic constants, 9 runs (44 atoms, 36 k-points): from 20 s (2 steps) to 63 s (7 steps) on 16 vCPUs (AMD EPYC), summing to 7.4 min."]}}